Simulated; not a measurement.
{"formula": "Mn5Rh3", "space_group": "Cmmm", "property": "electric field gradients and quadrupole couplings", "method": {"name": "r²SCAN", "program": "dft", "known_error": "In our tests on 74 crystals, none a known magnet or with a U, 83 quadrupole couplings lay typically 10% from the measured ones, but small ones can be far off, and in four salts with nearly degenerate d orbitals Fe's Mössbauer splittings were mostly 1.6 to 3 times too large."}, "notes": ["The gradients are for atoms at rest. Vzz is the tensor's principal value of largest size. A coupling is the size of eQVzz/h, for the isotope's tabulated quadrupole moment Q (Stone, IAEA, INDC(NDS)-0833, 2021). A site's number counts its element's sites in the structure's order.", "The gradients are those of the magnetic state, whose order, uneven filling of the orbitals or slight distortion can give a site a gradient or an asymmetry that the structure's symmetry forbids. Where it makes a site's atoms differ, the largest is given. An NQR line leaves out the hyperfine field of that order, which would split it.", "The remaining notes are on the crystal's structure and ground state.", "r²SCAN can give a metal moments that are too large, or that the real one lacks, and can choose the wrong order.", "r²SCAN's large moments on Mn made several metals' volumes over 5% too large in our tests."], "caution": "Some of these results are doubtful; see the notes after them.", "structure": {"cell": {"a": 7.439, "b": 7.572, "c": 3.98}, "sites": [["Mn", "2a", 0, 0, 0], ["Mn", "4e", 0.25, 0.25, 0], ["Mn", "4h", 0.2737, 0, 0.5], ["Rh", "2b", 0.5, 0, 0], ["Rh", "4j", 0, 0.2268, 0.5]], "relaxed_in": "r²SCAN", "starting_structure": "a calculated one from the Alexandria database"}, "values": {"sites": {"Mn1": {"Vzz_1e21_V_per_m2": 5.22, "asymmetry": 0.5, "Vzz_axis": "along a", "isotope": "55Mn", "quadrupole_coupling_size_MHz": 41.7, "highest_NQR_line_MHz": 12.0}, "Mn2": {"Vzz_1e21_V_per_m2": 2.42, "asymmetry": 0.83, "Vzz_axis": "at 23° to its shortest bond (to Mn)", "isotope": "55Mn", "quadrupole_coupling_size_MHz": 19.3, "highest_NQR_line_MHz": 5.25}, "Mn3": {"Vzz_1e21_V_per_m2": -1.69, "asymmetry": 0.83, "Vzz_axis": "along a", "isotope": "55Mn", "quadrupole_coupling_size_MHz": 13.5, "highest_NQR_line_MHz": 3.67}, "Rh1": {"Vzz_1e21_V_per_m2": -3.9, "asymmetry": 0.82}, "Rh2": {"Vzz_1e21_V_per_m2": -2.66, "asymmetry": 0.79}}}, "ground_state": {"method": "r²SCAN", "program": "dft", "energy_above_hull_meV_per_atom": 0, "magnetic_order": "ferrimagnetic"}, "notes_on_the_results": {"notes": ["By Löwdin's projections, Mn1's d orbitals hold 5.51 electrons, and dxy + dx²−y² − (dxz + dyz)/2 − dz² is +0.05, with z along the axis of Vzz; Mn2's d orbitals hold 5.51 electrons, and dxy + dx²−y² − (dxz + dyz)/2 − dz² is +0.01, with z along the axis of Vzz; Mn3's d orbitals hold 5.52 electrons, and dxy + dx²−y² − (dxz + dyz)/2 − dz² is −0.01, with z along the axis of Vzz. These counts move charge from anions to cations, so they compare only between sites with like neighbours, and to about 0.03 electron. A positive imbalance makes Vzz more positive, but uneven p orbitals, which aren't counted, often outweigh it.", "At Rh1 and Rh2, a coarser mesh of k-points may change the gradient by up to a quarter, or by 0.04 × 10²¹ V/m² where it is small.", "Where the asymmetry is near 1, Vzz's sign and axis say little.", "The remaining notes are on the crystal's structure and ground state.", "The crystal's relaxation moved far from the starting structure."]}, "run_times": {"this_property": ["r²SCAN single point with electric field gradients, 2 runs (8 atoms, spin-polarised): 59 s (1,584 k-points) and 1.7 min (3,388 k-points) on 16 vCPUs (Intel Xeon).", "r²SCAN single point (8 atoms, 800 k-points, spin-polarised): 71 s on 16 vCPUs (Intel Xeon).", "Together these used 62 vCPU-minutes."]}}